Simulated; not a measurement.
{"what": "the Hf 4f, Ti 2p and O 1s XPS lines at a defect", "defect": "a vacancy of O", "place": "2.1 Å from the electrode's outer plane at interface 1", "stack": "amorphous HfO₂ between TiN(001) electrodes with 5.2 more O per nm²", "series": ["XPS lines: A vacancy of O, in a stack of amorphous HfO₂ between TiN(001) electrodes with 5.2 more O per nm², by its depth", "XPS lines: A vacancy of O at the interface, for amorphous HfO₂ between electrodes, by the electrode"], "model": "The clean cell has 301 atoms and an area of 116 Å², with sides of 10.8 and 10.8 Å. It repeats the electrode and the oxide with no vacuum, so it's a shorted capacitor with two interfaces, whose outer planes of metal are 20.0 Å apart. The electrode is 5 atomic planes of rock-salt TiN(001). It has r²SCAN's lattice. The oxide has 6 O atoms beyond its formula for each interface. So thin a glass lies partly in layers along the electrodes. In r²SCAN this glass's bands lie about 0.3 eV higher in its middle than near its faces, which a charged defect feels. The learned potential PET-MAD melted the oxide and cooled it over 19 ps to its bulk's density, with springs that kept the electrode whole and the layers from mixing. r²SCAN took the lowest of 3 such stacks, tried 14 local disturbances on it (none of the last round lowered it by over 0.06 eV), and relaxed its atoms and period. It is one model, and a real interface has many structures. A barrier comes from a straight line through the oxide's inner potentials, extended towards the metal, though in a glass they can bend. ", "method": "XPS binding energies by ΔSCF in VASP 6.6.1, with plane waves to 420 eV and PAW potentials, in the meta-GGA r²SCAN, the meta-GGA LAK and the GGA PBEsol, each self-consistent. A binding energy is the total energy with one core electron taken from one atom, less the ground state's, with the atoms held. The valence electrons relax about the hole. The hole is spherical and has no spin, and the other core electrons are frozen, so there are no multiplets, spin–orbit splittings, satellites or widths. The structures were relaxed beforehand in our DFT code's r²SCAN. The runs have the one k-point (¼, ¼, 0), 0.2 eV of Gaussian smearing and no spin. The electron goes to the Fermi level, so the cell stays neutral. The hole's periodic images are removed by this study's own model of a Gaussian charge between grounded plates, with the oxide's calculated optical permittivity. The metal's electrons screen the hole, partly on its own atom, whose gain is counted in the bands within about 1 eV of the Fermi level. Holes are made only in the metal and within about 5.5 Å of it, since in so small a cell a further one and its images can pull the oxide's conduction band down to the Fermi level. The defect has the lowest form that a search found near its site, from starts that were built by rule or proposed by learned potentials. It's named as it was built, and its bonds show what it became. Only a few of the added and near atoms have a hole. Most near ones were picked for a bond to an added atom or for the largest change of their potential in our DFT code, so they aren't typical. The Fermi level sets its charge. Its own images are removed by that model too, with the static permittivity and a charge that is fitted to the far atoms' levels. The PAW files are Hf_sv_GW, N, O and Ti_sv. Where mixing didn't settle, a run went on by direct minimisation, and any error from FEXCP is that first try's.", "known_errors": "Against measurements, this study's HSE06 values (r²SCAN's at metals) were off on average by 0.32 eV (28.4%) in 55 shifts of atoms at interfaces or defects (with the right sign in 50 of the 51 of 0.3 eV or more), 0.33 eV (12.1%) in 16 shifts between layers (with the right sign in 16 of the 16 of 0.3 eV or more) and 0.42 eV (42% of a typical shift of 1 eV) in 38 lines counted from another element's or from a metal's Fermi level. Our marks are 25% with nine right signs in ten for each of the first two groups, and 0.5 eV for the third. By those, the first misses. Without GeO₂'s values, whose miss led us to change Ge's PAW file, the first group was 0.29 eV (26.6%) off, and the first misses. 49 more measured values have no calculated one. A measured peak's assignment to a bonding is itself often inferred, and some were measured on another shell, as Ga's and Ge's 3d. Of the shifts in the first two groups, O's 12 were 0.50 eV (32.1%) off. As a test of the frozen core, HSE06's shifts between gas molecules were set against all-electron ΔSCF in PySCF: Hf 4f was, on average over 3 shifts, 0.29 eV (21%) too large; Ti 2p was, in one shift, 0.29 eV (7%) too large; O 1s was, on average over 15 shifts, 0.02 eV (1%) off. The oxide's binding energies include this model's interface dipole, and are probably too high: against 18 measurements, such stacks' barriers for electrons in our DFT code's HSE06 were 0.8 eV off on average (25%) with oxidised interfaces and 1.3 eV (42%) with stoichiometric ones, mostly too low. In r²SCAN, in two stacks on Ru, a 4 × 4 mesh of k-points lowered the metal's line by 0.12 to 0.13 eV, which can be most of a metal atom's shift, and six of the oxide's by up to 0.06 eV (6% of a shift of 1 eV). In four stacks, twice the area moved eight of the oxide's lines by −0.07 to +0.12 eV. It raised most those whose hole draws part of an electron into the oxide, as happens where the barrier is low. ", "notes": ["In r²SCAN this glass's bands lie about 0.3 eV higher in its middle than near its faces, which a charged defect feels. ", "A hole within 3.5 Å of the metal can take much of an electron from it. Its value is then that of this well-screened state, which lies up to about 1 eV under the poorly screened one, may hold only part of the line's intensity, and doesn't count in a mean line. That is so in r²SCAN and LAK for Hf199 with the defect."], "conventions": "A shift is positive where the binding energy is higher, and counts from a layer's mean line in the clean stack: Hf 4f and O 1s from that of the amorphous HfO₂ and Ti 2p from that of the electrode. A mean line is that of the layer's regular inner atoms, with their mean initial state and the mean screening of up to three of them. In the oxide they are those 3 to 5.5 Å from the metal, which screens them more than it would a thick film, and so unevenly that this zero is uncertain by a few tenths of an eV. A shift's initial-state part is that of the core's Kohn–Sham level in the ground state, and its final-state part is the rest, which comes from how the hole is screened. Each binding energy is calculated as a difference from the same line in a gas, and put on an absolute scale by the measured Ti 2p₃/₂ at 465.4 eV in TiCl₄ (as given in Kahk, Faraday Discuss., 236, 364, 2022) and O 1s at 539.9 eV in H₂O (as given in Huang, J. Chem. Theory Comput., 20, 7990, 2024). A shift uses no measured value. Bader charges are our DFT code's, in r²SCAN, without the hole. Atoms keep their numbers in the clean stack. A depth counts from the plane that divides two layers, which an interface's own atoms can lie on either side of. Added atoms follow the last. A change is an atom's binding energy with the defect, less its own in the clean stack. Places in Å count from the defect's centre, with z across the layers.", "mean_lines_of_the_clean_stack": [{"line": "Ti 2p", "layer": "electrode", "inner_atoms": 13, "of_which_a_hole_counts_in_the_mean": 1, "shift_eV": "the zero", "Ti 2p₃/₂ binding energy from the Fermi level, eV": {"r²SCAN": 455.06, "LAK": 454.93, "PBEsol": 455.51}, "standard_deviation_of_their_initial_state_shifts_in_PBEsol_eV": 0.03}, {"line": "Hf 4f", "layer": "amorphous HfO₂", "inner_atoms": 15, "of_which_a_hole_counts_in_the_mean": 3, "shift_eV": "the zero", "Hf 4f binding energy from the Fermi level, less that of gaseous HfF₄ from the vacuum, eV": {"r²SCAN": -8.79, "LAK": -8.65, "PBEsol": -8.79}, "standard_deviation_of_their_initial_state_shifts_in_PBEsol_eV": 0.24, "part of the line that is screening by the other layers, in the continuum model, eV": -0.33}, {"line": "O 1s", "layer": "amorphous HfO₂", "inner_atoms": 31, "of_which_a_hole_counts_in_the_mean": 3, "shift_eV": "the zero", "O 1s binding energy from the Fermi level, eV": {"r²SCAN": 530.04, "LAK": 530.01, "PBEsol": 530.18}, "standard_deviation_of_their_initial_state_shifts_in_PBEsol_eV": 0.27, "part of the line that is screening by the other layers, in the continuum model, eV": -0.31}], "the_same_atoms_in_the_clean_stack": [{"atom": "Hf199", "place": "3.3 Å into the amorphous HfO₂ from the electrode's outer plane at interface 1", "bonds_angstrom": {"O209": 2.072, "O145": 2.215, "O287": 2.224, "O293": 2.229, "O236": 2.243, "O265": 2.248, "O294": 2.328, "O188": 2.416}, "bader_charge": 2.76, "Hf 4f shift, eV": {"r²SCAN": 0.61, "LAK": 0.61, "PBEsol": 0.57}, "parts_of_PBEsol's_shift_eV": {"initial_state": 0.76, "final_state": -0.19}, "Hf 4f binding energy from the Fermi level, less that of gaseous HfF₄ from the vacuum, eV": {"r²SCAN": -8.18, "LAK": -8.04, "PBEsol": -8.22}, "its_gain_of_electrons_with_the_hole_in_r²SCAN": 0.27}, {"atom": "Ti129", "place": "0.4 Å outside the electrode's outer plane at interface 1", "bonds_angstrom": {"O287": 1.729, "N122": 2.109, "N111": 2.136, "N121": 2.161, "N127": 2.252, "N99": 2.579}, "bader_charge": 2.05, "Ti 2p shift, eV": {"r²SCAN": 0.86, "LAK": 0.9, "PBEsol": 0.73}, "parts_of_PBEsol's_shift_eV": {"initial_state": 0.23, "final_state": 0.5}, "Ti 2p₃/₂ binding energy from the Fermi level, eV": {"r²SCAN": 455.92, "LAK": 455.83, "PBEsol": 456.23}}, {"atom": "O294", "place": "2.1 Å into the amorphous HfO₂ from the electrode's outer plane at interface 1", "bonds_angstrom": {"Ti116": 1.875, "Hf266": 2.07, "Hf199": 2.328}, "bond_angles_degrees": [97, 124, 131], "bader_charge": -1.25, "O 1s shift, eV": {"r²SCAN": 0.14, "LAK": 0.17, "PBEsol": 0.11}, "parts_of_PBEsol's_shift_eV": {"initial_state": 0.64, "final_state": -0.53}, "O 1s binding energy from the Fermi level, eV": {"r²SCAN": 530.17, "LAK": 530.18, "PBEsol": 530.29}, "its_gain_of_electrons_with_the_hole_in_r²SCAN": 0.0}], "with_the_defect": [{"place": "2.1 Å into the amorphous HfO₂ from the electrode's outer plane at interface 1", "atoms_with_a_hole": [{"atom": "Hf199", "which": "2.5 Å from the defect's centre", "place": "3.5 Å into the amorphous HfO₂ from the electrode's outer plane at interface 1", "bonds_angstrom": {"O236": 2.049, "O209": 2.062, "O293": 2.127, "O265": 2.195, "O294": 2.24, "O145": 2.245, "O188": 2.396}, "bader_charge": 2.72, "Hf 4f shift, eV": {"r²SCAN": 0.5, "LAK": 0.5, "PBEsol": 0.49}, "parts_of_PBEsol's_shift_eV": {"initial_state": 0.7, "final_state": -0.21}, "Hf 4f binding energy from the Fermi level, less that of gaseous HfF₄ from the vacuum, eV": {"r²SCAN": -8.28, "LAK": -8.15, "PBEsol": -8.3}, "its_gain_of_electrons_with_the_hole_in_r²SCAN": 0.35, "change_eV": {"r²SCAN": -0.1, "LAK": -0.11, "PBEsol": -0.09}, "parts_of_PBEsol's_change_eV": {"initial_state": -0.07, "final_state": -0.02}}, {"atom": "Ti129", "which": "2.4 Å from the defect's centre", "place": "0.3 Å into the electrode from the electrode's outer plane at interface 1", "bonds_angstrom": {"N99": 1.933, "N111": 2.064, "N127": 2.107, "N121": 2.11, "N122": 2.12}, "bader_charge": 1.89, "Ti 2p shift, eV": {"r²SCAN": 0.3, "LAK": 0.33, "PBEsol": 0.21}, "parts_of_PBEsol's_shift_eV": {"initial_state": 0.18, "final_state": 0.03}, "Ti 2p₃/₂ binding energy from the Fermi level, eV": {"r²SCAN": 455.36, "LAK": 455.26, "PBEsol": 455.72}, "change_eV": {"r²SCAN": -0.56, "LAK": -0.57, "PBEsol": -0.51}, "parts_of_PBEsol's_change_eV": {"initial_state": -0.05, "final_state": -0.46}}, {"atom": "O294", "which": "2.3 Å from the defect's centre", "place": "2.1 Å into the amorphous HfO₂ from the electrode's outer plane at interface 1", "bonds_angstrom": {"Ti116": 1.959, "Hf266": 2.088, "Hf199": 2.24}, "bond_angles_degrees": [100, 127, 133], "bader_charge": -1.32, "O 1s shift, eV": {"r²SCAN": 0.53, "LAK": 0.6, "PBEsol": 0.45}, "parts_of_PBEsol's_shift_eV": {"initial_state": 0.88, "final_state": -0.43}, "O 1s binding energy from the Fermi level, eV": {"r²SCAN": 530.57, "LAK": 530.61, "PBEsol": 530.63}, "its_gain_of_electrons_with_the_hole_in_r²SCAN": 0.0, "change_eV": {"r²SCAN": 0.39, "LAK": 0.43, "PBEsol": 0.34}, "parts_of_PBEsol's_change_eV": {"initial_state": 0.23, "final_state": 0.11}}], "near_atoms_angstrom": {"O294": [-2.04, 1.14, 0.0], "Ti129": [0.1, -0.43, -2.34], "O188": [1.37, 2.12, -0.05], "Hf199": [-0.55, 2.06, 1.39], "N122": [-0.3, 1.65, -2.23], "O212": [0.34, -1.87, 2.17], "N121": [2.16, -0.01, -2.14], "N111": [-1.92, -0.81, -2.24], "O209": [-1.68, 0.75, 2.5], "O145": [0.77, 1.01, 2.87], "Ti125": [1.71, 2.02, -1.84], "Ti116": [-2.32, 1.27, -1.93], "O192": [2.22, -2.44, -0.11], "O220": [-1.46, -3.02, -0.22], "N127": [0.51, -2.49, -2.24], "Hf266": [-3.17, 0.01, 1.35], "Hf164": [0.28, -3.39, 0.88]}, "PBEsol's initial-state changes of the near atoms' lines, with no hole, eV": {"O294 1s": 0.23, "Ti129 2p": -0.05, "O188 1s": 0.24, "Hf199 4f": -0.07, "N122 1s": 0.21, "O212 1s": 0.09, "N121 1s": 0.21, "N111 1s": 0.21, "O209 1s": 0.13, "O145 1s": 0.11, "Ti125 2p": 0.19, "Ti116 2p": 0.17, "O192 1s": 0.09, "O220 1s": 0.08, "N127 1s": 0.19, "Hf266 4f": 0.15, "Hf164 4f": 0.07}}], "agreement_of_the_functionals_on_the_changes": {"margin": 0.1, "all methods": {"on_each_atom's_sign": {"agree": 2, "disagree": 0, "too_close_to_tell": 1}, "on_each_pair's_order": {"agree": 3, "disagree": 0}}, "LAK against r²SCAN": {"on_each_atom's_sign": {"agree": 2, "disagree": 0, "too_close_to_tell": 1}, "on_each_pair's_order": {"agree": 3, "disagree": 0}, "mean_difference": 0.00667, "mean_absolute_difference_as_percent_of_the_mean_size": 5.7, "mean_absolute_difference_in_changes_between_atoms_as_percent_of_their_mean_size": 5.3}, "PBEsol against r²SCAN": {"on_each_atom's_sign": {"agree": 2, "disagree": 0, "too_close_to_tell": 1}, "on_each_pair's_order": {"agree": 3, "disagree": 0}, "mean_difference": 0.00333, "mean_absolute_difference_as_percent_of_the_mean_size": 10.5, "mean_absolute_difference_in_changes_between_atoms_as_percent_of_their_mean_size": 10.5}}, "median minutes for one hole on 32 CPUs, with each functional starting from the last one's orbitals": {"PBEsol": 15.9, "r²SCAN": 12.7, "LAK": 12.9}, "run_times": ["single points of the ground state in VASP, in PBEsol, then r²SCAN, then LAK, 2 runs (300 to 301 atoms): 2,003 to 3,814 s each on 32 vCPUs (AMD EPYC, Intel Xeon).", "single points with a core hole in VASP, in PBEsol, then r²SCAN, then LAK, 13 runs (300 to 301 atoms): 1,763 to 3,242 s each on 32 vCPUs (AMD EPYC, Intel Xeon)."]}